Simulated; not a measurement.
{"formula": "HfMn12", "space_group": "C2", "property": "altermagnetism and spin splitting", "method": {"name": "r²SCAN", "program": "The DFT code and BoltzTraP2 26.3.1", "known_error": "Its classing of a given order agreed with a second analysis for all 137 antiferromagnets in our tests, and r²SCAN overstated the largest splitting by 40% in the one metal that we set against photoemission (Yang et al., arXiv:2405.12575)."}, "notes": ["The remaining notes are on the crystal's structure and ground state.", "A non-collinear magnetic order, of which none was calculated, may be lower.", "r²SCAN can give a metal moments that are too large, or that the real one lacks, and can choose the wrong order.", "r²SCAN's large moments on Mn made several metals' volumes over 5% too large in our tests."], "caution": "The crystal's structure or ground state is in some doubt; see the notes after the results.", "values": {"is_altermagnet": true, "largest_spin_moment_within_a_sphere_μB": 3.68, "wave_type": "d", "mean_splitting_in_the_top_1_eV_of_filled_states_eV": 0.059, "mean_splitting_in_the_bottom_1_eV_of_empty_states_eV": 0.034, "largest_splitting_in_those_filled_states_eV": 0.288, "largest_spin_polarisation_of_a_current_percent": 9, "is_clearly_below_other_sorts_of_order": false, "best_other_order_less_best_altermagnet_meV_per_magnetic_atom": null}, "structure": {"cell": {"a": 12.37, "b": 4.912, "c": 8.822, "beta": 134.24}, "sites": [["Hf", "2a", 0, 0, 0], ["Mn", "4c", 0.001, 0.5056, 0.2055], ["Mn", "4c", 0.0023, 0.0097, 0.3563], ["Mn", "4c", 0.1439, 0.5364, 0.6447], ["Mn", "4c", 0.216, 0.5423, 0.2176], ["Mn", "4c", 0.2436, 0.8243, 0.9982], ["Mn", "4c", 0.2455, 0.7807, 0.4955]], "relaxed_in": "r²SCAN", "starting_structure": "a calculated one from the Alexandria database"}, "ground_state": {"method": "r²SCAN", "program": "dft", "energy_above_hull_meV_per_atom": 70, "magnetic_order": "antiferromagnetic", "kind_of_order_is_decided_in_this_method": false}, "notes_on_the_results": {"notes": ["In the calculated order, spins are opposed in all of the Mn6–Mn6 pairs at 2.46 Å and in all of the Mn5–Mn5 pairs at 2.46 Å. An element's sites are numbered as they come in the structure. The real crystal's pattern can be another.", "It is an altermagnet, of d-wave type. No translation or inversion takes one spin's atoms to the other's, but a twofold rotation does. So the two spins' bands are split, with a sign that changes across two surfaces through Γ. Of the orders that were searched, the best that isn't an altermagnet came out no higher than it. That compares the best order of each sort on the structure and k-points of the search's rougher runs, and so leaves out what each gains by relaxing. An order that alternates from cell to cell is no altermagnet. For each of the 5 distinct ways to double the cell, the one that is most like this order was also run, with no atom moved from this order's own relaxed structure. The lowest of those, which alternates across the (001) planes, lies 46 meV per Mn higher.", "The splittings leave out spin–orbit coupling, and are between each band and the same band of the other spin at its k-point. A mean splitting is over a mesh of 1,009 k-points that is skewed to keep off the planes where symmetry allows no splitting. The largest splitting found in the top 1 eV of the filled states is 0.29 eV, between −0.23 and +0.06 eV from the Fermi level, at a point near k = (0.33, 0.33, −0.44). Bands are paired in order of energy, which understates a splitting where they cross. By BoltzTraP2, at 300 K and with one relaxation time for both spins, a current is polarised by up to 9%, one way roughly along [2 3 2] and the other way roughly along [2 −3 2]. Here k is in the reciprocal axes of the conventional cell.", "Its class and wave type belong to the distorted crystal, and can be others in space group I4/mmm, with which the relaxation began.", "The remaining notes are on the crystal's structure and ground state.", "The crystal's relaxation began in space group I4/mmm with 13 atoms in the primitive cell, and didn't keep that symmetry.", "The magnetic order is undecided, since the lowest states are too close to rank with confidence."]}, "run_times": {"this_property": ["r²SCAN single point with band energies (13 atoms, 500 k-points, bands at 504 k-points, spin-polarised): 5.5 min on 16 vCPUs (Intel Xeon).", "BoltzTraP2, band interpolation and Boltzmann transport for one spin (13 atoms, 9 bands, 608 irreducible k-points): 4 s on 16 vCPUs (Intel Xeon).", "r²SCAN single point, 6 runs (spin-polarised): from 28 s (13 atoms, 256 k-points) to 3.3 min (26 atoms, 128 k-points) on 16 vCPUs, summing to 15 min.", "Together these used 5.6 vCPU-hours."]}}